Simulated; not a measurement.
{"formula": "LiAlB2O5", "space_group": "C2/c", "property": "band gap", "method": {"name": "HSE06, without phonons or spin–orbit coupling, but for the values that name the coupling", "program": "dft"}, "notes": ["HSE06's band edges were sought on its k-mesh, at points where the ground state's bands lie at or near their edges, and where its own levels pointed to a narrower gap. So a place that symmetry doesn't fix is usually taken from those bands, and is only rough.", "Coordinates of k are in the reciprocal axes of the conventional cell."], "structure": {"cell": {"a": 9.903, "b": 10.067, "c": 9.334, "beta": 120.03}, "sites": [["Li", "4e", 0, 0.1201, 0.25], ["Li", "4e", 0, 0.6634, 0.25], ["Al", "8f", 0.1956, 0.3472, 0.1515], ["B", "8f", 0.0671, 0.1695, 0.5274], ["B", "8f", 0.2316, 0.4923, 0.9056], ["O", "8f", 0.0576, 0.2219, 0.1085], ["O", "8f", 0.1194, 0.2051, 0.686], ["O", "8f", 0.1409, 0.0707, 0.4827], ["O", "8f", 0.1569, 0.4832, 0.242], ["O", "8f", 0.1863, 0.3905, 0.9669]], "relaxed_in": "r²SCAN", "starting_structure": "a calculated one from the Materials Project"}, "values": {"band_gap_eV": 7.2, "gap_type": "indirect, but nearly direct", "valence_top_at": "near k = (0.45, 0, −0.15)", "conduction_bottom_at": "Γ", "least_direct_gap_eV": 7.22, "least_direct_gap_at": "Γ", "band_gap_with_spin_orbit_eV": 7.2}, "ground_state": {"method": "r²SCAN", "program": "dft", "energy_above_hull_meV_per_atom": 18, "band_gap_eV": 6.04, "magnetic_order": "none"}, "notes_on_the_results": {"notes": ["At their nearest, the two edges' k-points lie 0.29 Å⁻¹ apart.", "Spin–orbit coupling doesn't change the gap in r²SCAN on this structure, and so is taken not to change HSE06's."], "on_the_method": {"known_error": "In our tests on 19 crystals other than halides to which it gave over 6 eV, HSE06 missed the measured gap, mostly an edge of absorption, by 0.65 eV on average, and was usually too narrow."}}, "run_times": {"this_property": ["HSE06 single point with band energies (36 atoms, 18 k-points, bands at 5 k-points): 30 s on 16 vCPUs (AMD EPYC).", "r²SCAN+SOC single point with band energies (36 atoms, 32 k-points, with a search for the band edges over many further k-points): 26 s on 16 vCPUs (AMD EPYC).", "Together these used 15 vCPU-minutes.", "Of these, the runs added for a study of the band edges with spin–orbit coupling (methods run: r²SCAN+SOC) used 6.9 vCPU-minutes.", "A calculation may also rest on runs that weren't added for it."]}}